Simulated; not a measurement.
{"formula": "WS2", "space_group": "P6_3/mmc", "property": "point defect", "of": {"defect": "interstitial Ar"}, "method": {"name": "r²SCAN+rVV10 supercell at one k-point, searched from several starting structures in PBEsol, corrected for its size, and set against HSE06's band edges", "program": "VASP 6.6.1, with our DFT code for the band edges and the permittivity, and pydefect 0.10.1 for the correction", "known_error": "This sort of defect wasn't checked systematically, but donors' levels deeper than 0.1 eV were 0.4 eV from measured ones on average, and anion vacancies' 0.6 eV; formation energies were 0.5 eV off for Schottky and Frenkel pairs, nearly all in halides, and a like calculation of neutral oxygen vacancies was 0.8 eV off."}, "notes": ["Charges from +2 to −2 were calculated, in a supercell of 54 atoms whose images lie 9.5 Å apart. There, at one mean-value k-point, away from Γ, VASP relaxed 13 defect structures with PBEsol, and then, with r²SCAN+rVV10, the best at each charge that the defect held. A relaxation stops, often at its first step in the second functional, once it is predicted to gain under 4 meV more in the first or 8 meV in the second, and that gain is counted. One that runs out of steps may have up to 50 meV left. The size correction (after Kumagai and Oba) uses a static permittivity of 5.4 to 13.3 by axis.", "Only its likeliest places were calculated, so a lower one may have been missed. Only the nearest neighbours are listed, so longer bonds may be left out.", "The remaining notes are on the crystal's structure and ground state.", "The gap in r²SCAN+rVV10 is typically 20 to 30% too narrow, by our tests."], "caution": "Some of these results are doubtful; see the notes after them.", "values": {"stable_charges": null, "transition_levels": null, "formation_energy_with_fermi_level_at_valence_band_top_eV": null, "formation_energy_with_fermi_level_in_mid_gap_eV": null}, "structure": {"cell": {"a": 3.17, "c": 12.492}, "sites": [["W", "2c", "1/3", "2/3", 0.25], ["S", "4f", "1/3", "2/3", 0.6249]], "relaxed_in": "r²SCAN+rVV10", "starting_structure": "a measured one from the Crystallography Open Database"}, "ground_state": {"method": "r²SCAN+rVV10", "program": "our DFT code", "energy_above_hull_meV_per_atom": 0, "magnetic_order": "none"}, "notes_on_the_results": {"notes": ["The band edges are HSE06's, by our DFT code, 1.6 eV apart. Aligned by the mean electrostatic potential, HSE06's valence-band top lies 0.23 eV below r²SCAN+rVV10's, and its conduction-band bottom 0.20 eV above r²SCAN+rVV10's, whose gap is 1.15 eV with the supercell's settings. These values leave out spin–orbit coupling, which narrows the ground state's gap by 0.05 eV. Unless it is said below, a deep level stays put while those edges move, so its depth changes by that edge's shift.", "The defect's levels aren't settled, since at a charge of +2 the whole cell rearranged. Started from the same rearrangement, the perfect supercell gains nothing that matters in PBEsol, so the rearrangement is the defect's own, and reaches too far for this cell.", "The study goes on without counting those runs of the defect, so none of the numbers below is settled. The states that are counted give no level in the gap.", "At a charge of 0, it has 6 S at 2.66 Å.", "Formation energy, not settled: 3.75 eV with the Fermi level in mid-gap (3.75 eV at the valence-band top and 3.75 eV at the conduction-band bottom), under the conditions of growth that favour the defect most, with a chemical potential, counted from the element at 0 K, of 0.00 eV for Ar, in equilibrium with elemental Ar.", "At a charge of +2 at least one starting structure didn't settle, or rearranged the whole cell, and is left out.", "No functional gave this defect settled charges or levels, so there are none to compare.", "Across a series of dopants between the atoms in this crystal, r²SCAN+rVV10, HSE06 and DD-RSH-CAM only partly agree on the trend of the levels that all three give as values. Among 6 dopants, 10 pairs of those levels have the same charges and lie at least 5% of the gap apart in some functional, and all three put 7 of these pairs in the same order. That leaves out any level that one of them doesn't settle, on which they may agree less. On whether a dopant can turn positive, negative, both or neither anywhere in the gap, they agree for 10 of the 11 whose stable charges all three give."]}, "run_times": {"this_property": ["Our DFT code, r²SCAN single point, 2 runs (6 atoms): 5 s (98 k-points) and 5 s (432 k-points) on 4 vCPUs (AMD EPYC).", "Our DFT code, r²SCAN single point with band energies, 4 runs (6 atoms): from 4 s (98 k-points, bands at 7 k-points) to 5 s (98 k-points, bands at 21 k-points) on 4 vCPUs (AMD EPYC), summing to 18 s.", "Our DFT code, HSE06 single point with band energies (6 atoms, 243 k-points, bands at 4 k-points): 33 s on 16 vCPUs (AMD EPYC).", "Our DFT code, r²SCAN DFPT Γ-point phonons, permittivity and Born charges with their ground state (6 atoms, 243 k-points, further k-points of its own for the field's response): 18 s on 16 vCPUs (AMD EPYC).", "pydefect, finite-size charge corrections, 11 runs: 2 to 4 s each on 4 vCPUs, summing to 33 s.", "Its runs, timed or not, include those on the perfect crystal, and any on an element, but not those behind its hull of competing phases."]}}